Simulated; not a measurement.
{"material": "amorphous Hf₆₂Ta₂₂Si₁₆ oxide", "nominal_atomic_percent": {"Hf": 19.94, "O": 67.85, "Si": 5.14, "Ta": 7.07}, "how_its_cells_were_made": "The learned potential PET-MAD-S 1.6 cooled 6 melts of about 100 atoms (starting temperature 4100 to 4500 K) at 90 to 99 K/ps, with its pressure corrected to DFT's, to 45% of their starting temperature, and then to 300 K in a few ps. VASP, in r²SCAN+rVV10 without spin, then relaxed each glass's atoms and volume at 0 K. Springs kept the hot anions from pairing. So fast a quench leaves more disorder than a real glass has, and the composition may really crystallise or unmix.", "cell": "Number 6 of 6. One cell's values scatter about the glass's.", "atoms_in_the_cell": {"Hf": 20, "O": 65, "Si": 5, "Ta": 6}, "structure": {"method": "A learned potential's quench, last relaxed in r²SCAN+rVV10 by our DFT code.", "cubic_cell_side_angstrom": 10.759, "positions_angstrom": {"Hf": [[5.9, 4.43, 8.14], [10.05, 5.65, 5.53], [5.91, 9.14, 2.62], [3.03, 6.94, 1.65], [0.95, 7.54, 9.68], [3.34, 8.68, 4.54], [0.18, 8.4, 3.83], [4.16, 1.05, 2.62], [4.78, 5.31, 4.94], [5.32, 4.58, 1.51], [6.76, 10.56, 0.08], [5.27, 7.46, 9.78], [0.78, 0.8, 3.46], [8.45, 3.16, 0.51], [10.03, 9.93, 0.49], [3.17, 10.04, 10.2], [7.45, 7.69, 5.12], [8.39, 7.31, 1.51], [2.23, 3.26, 6.86], [5.82, 9.56, 7.21]], "O": [[5.71, 3.94, 6.11], [8.89, 4.49, 4.37], [6.65, 0.56, 6.17], [8.81, 0.41, 10.18], [0.08, 2.65, 4.15], [4.01, 2.99, 7.51], [0.92, 3.91, 1.75], [6.89, 10.55, 8.75], [9.05, 2.72, 9.2], [3.27, 6.78, 5.63], [4.89, 1.92, 4.46], [4.37, 0.45, 6.97], [4.53, 9.08, 8.77], [7.89, 9.23, 6.39], [2.4, 2.03, 3.19], [9.69, 5.84, 1.81], [5.12, 3.69, 9.88], [7.19, 4.51, 0.93], [10.16, 8.45, 1.94], [10.74, 0.5, 1.74], [0.74, 5.23, 4.11], [3.02, 3.99, 5.07], [6.78, 7.92, 8.29], [5.46, 9.01, 0.52], [2.68, 9.49, 6.28], [3.08, 0.05, 1.27], [4.67, 2.63, 1.29], [1.97, 1.37, 6.27], [1.9, 7.58, 3.17], [10.06, 4.3, 10.65], [1.15, 3.33, 8.59], [10.36, 6.05, 8.81], [4.44, 10.13, 3.66], [4.74, 0.8, 10.07], [1.01, 9.47, 10.34], [7.75, 5.13, 8.7], [1.31, 5.23, 6.71], [5.7, 4.75, 3.36], [6.28, 6.27, 5.7], [3.19, 5.03, 2.5], [5.4, 8.66, 5.49], [0.7, 7.46, 5.66], [7.35, 7.0, 10.54], [2.98, 7.95, 10.6], [6.86, 1.94, 10.65], [4.84, 6.0, 8.49], [1.21, 6.19, 0.49], [9.21, 0.7, 7.02], [1.95, 7.4, 8.02], [9.3, 7.26, 4.32], [8.37, 1.82, 4.6], [7.04, 7.41, 2.94], [9.75, 4.04, 6.81], [4.72, 6.23, 0.63], [6.0, 0.36, 1.89], [7.99, 9.36, 1.13], [7.43, 9.73, 3.95], [4.4, 7.71, 2.94], [10.1, 10.29, 4.47], [2.33, 0.14, 8.6], [1.74, 9.9, 3.88], [8.74, 6.8, 6.8], [8.97, 2.74, 2.3], [6.74, 2.44, 7.84], [9.63, 8.13, 9.83]], "Si": [[5.22, 2.24, 10.54], [0.11, 5.1, 1.05], [9.22, 3.01, 3.89], [2.72, 0.13, 7.05], [1.9, 6.76, 6.54]], "Ta": [[5.36, 1.99, 6.21], [8.38, 6.95, 8.72], [8.13, 1.22, 8.38], [8.37, 10.76, 5.23], [10.26, 4.13, 8.57], [1.85, 3.96, 3.43]]}}, "density": {"method": "The volume that VASP's r²SCAN+rVV10 gave after the learned potential's quench.", "known_error": "It was 4% from the measured density (root mean square) in 45 oxide glasses and dense films.", "g_per_cm3": 7.78}, "thermal_conductivity": {"method": "Calculated by the harmonic theory of Allen and Feldman, in r²SCAN+rVV10 without spin, by our plane-wave PAW DFT code. That relaxed the cell's atoms again at its volume, to 0.003 eV/Å, and found its force constants by perturbation theory, at 500 eV and Γ. They were interpolated to 4×4×4 wavevectors, with the long-ranged forces of the Born charges. A mode's diffusivity sums its couplings to the others by the heat flux, and we gave that sum's delta function a Gaussian's standard deviation of 1.2 meV, which is four spacings of the lower half of the modes. The modes have Bose–Einstein statistics, and the structure is frozen at every temperature. Anharmonicity, the long free paths of sound waves, any electrons' heat and a film's interfaces are left out.", "known_error": "It usually reads low, and it failed its check on films. For about 55 bulk oxide glasses at room temperature, it gave a median 0.8 of the measured value, and 0.65 to 1.1 for eight in ten. About a quarter of those were measured as diffusivities, which we multiplied by our own heat capacities. For 19 oxide and nitride films the median was 0.8 too, but that range was 0.5 to 1.6, and it predicted the changes between one laboratory's films no better than assuming none. In–Zn and In–Ga–Zn oxides read 0.45 to 0.75, and no oxide of Hf or Zr could be checked. Other temperatures are nearly unchecked, and the cold values can be much lower still, as Si₃N₄'s was at 100 K.", "at_300_k_w_per_m_k": 0.695, "along_x_y_and_z_at_300_k_w_per_m_k": [0.666, 0.714, 0.705], "by_temperature_w_per_m_k": {"100 K": 0.355, "150 K": 0.48, "200 K": 0.573, "250 K": 0.643, "300 K": 0.695, "400 K": 0.764, "500 K": 0.804, "600 K": 0.828}}, "dielectric_response": {"method": "Perturbation theory in r²SCAN+rVV10 by our DFT code, on a shifted 2×2×2 mesh, with the ions' part from the harmonic modes at Γ. One soft mode can dominate that part in a cell.", "known_error": "These weren't themselves checked against measurements. In 356 oxide cells both constants were a median 2% above those of a method in VASP, whose static constant erred by about 25% against measured oxides. That one was 1.6 to 1.8 times too high for five of nine films with much La or Zr, and only 0.4 to 0.6 of the four highest measured constants, those of Nb₂O₅, SrTa₂O₆, LaLuO₃ and a bismuth borate.", "electronic_dielectric_constant": 3.93, "static_dielectric_constant": 16.1, "mean_born_charges_e": {"Hf": 4.96, "O": -2.34, "Si": 3.66, "Ta": 5.79}}, "run_times": ["r²SCAN+rVV10 relaxation, perturbation theory with a field and Allen–Feldman sums in our DFT code (96 atoms): 579 s on 16 vCPUs (AMD EPYC)."]}